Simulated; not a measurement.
{"formula": "Ag2MgSnTe4", "space_group": "I-4", "property": "quasiparticle band gap", "method": {"name": "G₀W₀ from r²SCAN with the DFT code's correction for the incomplete basis, without phonons or spin–orbit coupling, but for the values that name the coupling", "program": "The DFT code, with the basis correction from", "known_error": "In our tests on 29 compounds of Ag, G₀W₀ from r²SCAN with the basis correction and the self-energy's diagonal alone missed 16 measured band gaps by 0.2 eV on average (by 7% in the median) and by 0.4 at worst, and was too wide in 4 and too narrow in 12. It lay from 0.27 eV below to 0.70 eV above the 13 measured optical gaps, which excitons can lower, and differed from them by 9% in the median. Spin–orbit coupling was included in those tests."}, "notes": ["For the gap with spin–orbit coupling, each band edge is moved as the coupling moves it in r²SCAN."], "values": {"band_gap_eV": 1.27, "gap_type": "direct", "valence_top_at": "Γ", "conduction_bottom_at": "Γ", "least_direct_gap_eV": 1.27, "numerical_error_eV": 0.25, "quasiparticle_weight_at_valence_top": 0.74, "quasiparticle_weight_at_conduction_bottom": 0.76, "gap_between_the_same_states_in_r²SCAN_eV": 0.67, "gap_between_the_same_states_with_bare_exchange_eV": 5.9, "band_gap_with_spin_orbit_eV": 1.1, "least_direct_gap_with_spin_orbit_eV": 1.1}, "structure": {"cell": {"a": 6.453, "c": 12.691}, "sites": [["Ag", "2a", 0, 0, 0], ["Ag", "2c", 0, 0.5, 0.25], ["Mg", "2b", 0, 0, 0.5], ["Sn", "2d", 0, 0.5, 0.75], ["Te", "8g", 0.2481, 0.2499, 0.8759]], "relaxed_in": "r²SCAN+rVV10", "starting_structure": "a calculated one from the Alexandria database"}, "ground_state": {"method": "r²SCAN+rVV10", "program": "dft", "energy_above_hull_meV_per_atom": 35, "band_gap_eV": 0.65, "band_gap_with_spin_orbit_eV": 0.48, "magnetic_order": "none"}, "notes_on_the_results": {"notes": ["G₀W₀ starts from r²SCAN without rVV10, whose gap on this structure is 0.67 eV.", "On 64 k-points, with the screening and the empty bands cut off at 100 eV, G₀W₀'s gap is an unconverged 1.10 eV between the final edge states. Extrapolating the mesh, from 27 and 64 points, changes that by +0.05 eV. The DFT code's own correction for the incomplete basis, taken from two further runs on that finer mesh, one without it and one with it and with the program's own choice of bands and screening cutoff, changes it by +0.12 eV. The numerical error is about ±0.25 eV, mostly from the basis. The basis's share of that error isn't measured for this crystal, but is taken as 40% of the correction, and at least 0.25 eV.", "The compact d levels of Ag converge very slowly with the basis in GW, so where they form a band edge, the gap rests on the DFT code's correction for that basis, and may be off by a few tenths of an eV.", "As is usual, this G₀W₀ takes only the self-energy's diagonal, and linearises the quasiparticle equation. The weights Z are from the runs without the basis correction.", "The DFT code gives the quasiparticle levels and their correction for the basis, and our own scripts extrapolate them in k-points and interpolate them onto a denser mesh of k-points."]}, "run_times": {"this_property": ["G₀W₀@r²SCAN quasiparticle energies with their ground state, 2 runs (8 atoms, 663 bands, 100 eV screening cutoff): 20 s (3×3×3 k-mesh) and 47 s (4×4×4 k-mesh) on 16 vCPUs (AMD EPYC).", "r²SCAN+rVV10 single point with band energies (8 atoms, 5×5×5 k-mesh, bands at 12 k-points): 17 s on 4 vCPUs (AMD EPYC).", "G₀W₀@r²SCAN quasiparticle energies without the basis correction, with their ground state (8 atoms, 4×4×4 k-mesh, 663 bands, 100 eV screening cutoff): 5.8 min on 4 vCPUs (Intel Xeon).", "G₀W₀@r²SCAN quasiparticle energies with the basis correction, with their ground state (8 atoms, 4×4×4 k-mesh, 396 bands, 100 eV screening cutoff): 4.0 min on 4 vCPUs (Intel Xeon).", "r²SCAN single point, 2 runs (8 atoms): 8 s (32 k-points) and 17 s (128 k-points) on 4 vCPUs (AMD EPYC).", "r²SCAN single point with band energies, 2 runs (8 atoms, 5×5×5 k-mesh): 13 s (bands at 3 k-points) and 34 s (bands at 80 k-points) on 4 vCPUs (AMD EPYC).", "r²SCAN+SOC single point with band energies (8 atoms, 75 k-points, with a search for the band edges over many further k-points): 28 s on 16 vCPUs (AMD EPYC).", "Together these used 71 vCPU-minutes."]}}